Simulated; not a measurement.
{"subject": "A step of wet etching: the Si–O bond of Si(OH)F₂–OSi(OH)₃, attacked in water by HF with H₃O⁺, with 3 further water molecules", "context": "The cluster is a free molecule that stands for one site of SiO₂, with no lattice to hold it. The etchant is met in acidified HF. Clusters and etchants are crossed systematically, so this needn't be a workable etch, and one step's rate isn't a film's etch rate.", "cluster_smiles": "O[Si](O)(O)[O:2][Si:1](O)(F)F", "etchant_smiles": "[FH:3].[OH3+]", "numbered_atoms": "1 is the centre, 2 leaves it, and 3 or an atom like it attacks. Protons on N, O, S and halogens are free to move, so the names are of the starting forms.", "total_charge": 1, "method": {"search": "A learned potential (OrbMol-v2), with a correction for the solvent that we fitted to DFT, searched at random for the complexes, intermediates and saddles, with protons passing directly or by way of the other molecules. It kept only paths on which the named etchant breaks the named bond, though a water may bind the centre too, and which leave the cluster's other bonds whole. So an attack by another of the molecules, on another bond or on a capping group may be faster. Most of that search ran on a quicker network that we taught to copy the potential, which then refined the lowest. All structures are closed shells, so no path by way of radicals, or of the solid's own electrons and holes, was searched.", "structures_and_vibrations": "B3LYP-D4 in PySCF, in a C-PCM continuum of water with SMD's radii (but at least 2 Å for metals), then converged the lowest candidates, followed each saddle downhill to both its ends by relaxations in short steps, and gave the vibrations, by differences of its forces. Its basis is def2-SVP on H to F, and def2-TZVP on heavier atoms without the main groups' f functions, with diffuse functions on N, chalcogens and halogens. Every structure, vibration and energy here is from DFT or beyond. ", "energies": "Final energies are single points by PySCF, in the def2-TZVPD basis with density fitting, in SMD's continuum of water at 25 °C, with SMD18's radii for Br and I and at least 2 Å for each metal. Elements past Kr have def2's scalar-relativistic core potentials, and there is no other relativity, no spin–orbit coupling and no counterpoise correction. The second continuum is C-PCM, with 1.2 times the van der Waals radii (1.32 Å for H, and at least 2.4 Å for metals) and no surface tensions. The values in a vacuum are on the same structures. There most ions with two or more negative charges don't bind their last electrons, which only the basis holds in. CCSD(T) is a composite estimate of its basis limit in a vacuum, with ωB97M-V's solvation energy added: Hartree–Fock in quadruple zeta, MP2's correlation extrapolated from triple and quadruple zeta (both by PySCF), and Psi4's DLPNO-CCSD(T) less its local MP2 in triple zeta, with its normal cut-offs, but for a tight one on pairs and looser ones on triples. The bases are jun-cc-pV(n+d)Z for H, B to F and Al to Cl, cc-pwCVnZ for the d block, and aug-cc-pwCVnZ less its highest diffuse shell for the heavier p block, with core potentials from Cu on. The d block's outer cores and the heavier p block's d shells are correlated, and other cores are frozen. On 14 small reactions of ours, the local approximation was 0.014 eV (0.6% of their mean size) from canonical CCSD(T) on average, and at most 0.04 eV (3%), and bound every complex a little too weakly. ωB97M-V was repeated in def2-QZVPPD, as a check of the basis. Psi4 repeated ωB97M-V as a second code, with PCMSolver's IEF-PCM on the same spheres, in the median of five tilings. It began from PySCF's orbitals in a small basis, and took from PySCF SMD's surface tensions and any core potentials' integrals.", "charges_and_bond_orders": "Charges, Wiberg's bond orders (both in intrinsic atomic orbitals) and frontier levels are ωB97M-V's in SMD. Atoms are numbered by their lines in that point's own structure, and angles are in degrees.", "free_energies": "A free energy adds to each method's energy the zero-point and thermal terms of a rigid rotor and harmonic oscillator, with Grimme's free-rotor entropy for soft modes, at 1 mol/L. Each state is the lowest arrangement that was found for it, with no symmetry number or entropy of conformers, so values are for one bond. Changes of conformer and of hydrogen bonds, the moves of protons away from an intermediate's centre or within the reactants' and products' complexes, and a metal's uptake of water are all taken to be fast.", "barriers_and_rates": "The barrier is the largest rise in free energy along the path, from the separate reactants, their complex, or any intermediate that is reached before that rise's top. B3LYP-D4, with estimated thermal terms, judges which minima off the path are so reached. But where such a minimum seemed deep enough to raise the barrier, and its way in lay within about 30 kJ/mol of that top, ωB97M-V at 25 °C settles it for all methods. Every method's barrier is along the path that is lowest by ωB97M-V, which needn't be its own lowest. Rates are Eyring's, with no tunnelling or recrossing. The continuum is that of pure water at 25 °C at every temperature, which is a rough stand-in for a hot or concentrated bath, and its own entropy is counted in the energy. Bringing molecules together costs a gas's entropy here, so a barrier from the separate reactants probably grows too fast with temperature, by roughly 15 kJ/mol in 100 K, and these rates give no reliable activation energy."}, "known_errors": "These calculations missed their check against measurements, in every method. On 31 measured rates of molecules in water, ωB97M-V's barriers are 13 kJ/mol (17%) off on average, which is over a hundredfold in rate. It orders 49 of 53 clearly different pairs of molecules' rates rightly, but its differences are about as far off as the measured ones are large. Against 19 etch rates of Si, Ge and their compounds, each taken as one site's barrier, it's 27 kJ/mol (30%) off, and orders only 16 of 21 clear pairs rightly, so it doesn't predict selectivities. Its 22 activation energies are 30 kJ/mol (51%) too low on average. No molecule tested an oxidation, fluoride's attack on Si, or any bond of Si or Ge but Si–O, and nothing tested HfO₂, ZrO₂, a low-k film or any III–V compound but AlN. For Si–O bonds, ωB97M-V's barriers are 13 kJ/mol (19%) too high on average for four methylsiloxanes with H₃O⁺ and OH⁻, but 30 (30%) too low against six etch rates of silica. In our own tests, three new searches in place of the one, with an earlier and less thorough way of following them up, moved 102 barriers by 4 kJ/mol (6%) on average, 13 of them by over 10, and by at most 26. Converging and vibrating the structures again in a triple-zeta basis on every atom moved 21 smaller cases' barriers by 1.2 kJ/mol (1.4%) on average, and by at most 4. The forces leave out the grid's response. Adding it, on a finer grid, moved 34 structures' free energies by 0.3 kJ/mol on average (0.4% of a typical barrier), and by at most 3.", "separate_reactants": {"about": "The zero of every level is the cluster alone at 1 mol/L, and the etchant together with its waters at 1 mol/L, each in the continuum. That leaves out the coming together of HF and H₃O⁺ from a dilute bath, whose free energy is +21 kJ/mol by ωB97M-V at 1 mol/L, from three waters round each.", "cluster": {"centre": "Si6", "centre's_charge": 2.1, "centre's_neighbours": [{"atoms": "Si6–O5", "group": "O(Si), which leaves", "length_ang": 1.592, "bond_order": 0.76, "charge": -1.03, "hydrogen_bonds_accepted": 0}, {"atoms": "Si6–O7", "group": "OH", "length_ang": 1.607, "bond_order": 0.8, "charge": -0.91, "hydrogen_bonds_accepted": 0, "angle_from_the_leaving_atom": 111}, {"atoms": "Si6–F8", "group": "F", "length_ang": 1.597, "bond_order": 0.64, "charge": -0.58, "hydrogen_bonds_accepted": 0, "angle_from_the_leaving_atom": 110}, {"atoms": "Si6–F9", "group": "F", "length_ang": 1.595, "bond_order": 0.65, "charge": -0.57, "hydrogen_bonds_accepted": 0, "angle_from_the_leaving_atom": 109}], "highest_filled_eV": -11.676, "lowest_empty_eV": 0.455}, "etchant_with_its_waters": {"molecules": "HF + H₃O⁺ + 3 H₂O", "highest_filled_eV": -12.274, "imaginary_modes_counted_as_real_per_cm": ["30i"]}}, "mechanism": "associative: the centre takes a new group, and the bond breaks afterwards", "lowest_path_found": [{"point": "the reactants' complex", "molecules": "Si₂H₄O₅F₂ + HF + H₃O⁺ + 3 H₂O", "free_energy_at_25_C_kJ_per_mol": {"ωB97M-V": 20.7, "PBE0-D3(BJ)": 13.9, "r²SCAN-D4": 12.0, "LC-ωPBE-D3(BJ)": 22.7, "ωB97M-V in C-PCM": 26.5}, "energy_without_thermal_terms_by_ωB97M-V_kJ_per_mol": -52.1, "centre": "Si6", "centre's_charge": 2.09, "centre's_neighbours": [{"atoms": "Si6–O5", "group": "O(Si), which leaves", "length_ang": 1.595, "bond_order": 0.76, "charge": -1.02, "hydrogen_bonds_accepted": 0}, {"atoms": "Si6–O7", "group": "OH", "length_ang": 1.611, "bond_order": 0.78, "charge": -0.9, "hydrogen_bonds_accepted": 1, "angle_from_the_leaving_atom": 115}, {"atoms": "Si6–F8", "group": "F", "length_ang": 1.591, "bond_order": 0.65, "charge": -0.57, "hydrogen_bonds_accepted": 0, "angle_from_the_leaving_atom": 109}, {"atoms": "Si6–F9", "group": "F", "length_ang": 1.593, "bond_order": 0.65, "charge": -0.57, "hydrogen_bonds_accepted": 0, "angle_from_the_leaving_atom": 109}]}, {"point": "saddle 1", "what": "Between the two ends of its descents, Si6–F10 forms.", "unstable_mode_per_cm": "187i", "that_mode_mostly_changes": ["Si6–F10"], "free_energy_at_25_C_kJ_per_mol": {"ωB97M-V": 36.2, "PBE0-D3(BJ)": 39.0, "r²SCAN-D4": 33.8, "LC-ωPBE-D3(BJ)": 41.8, "ωB97M-V in C-PCM": 46.8}, "energy_without_thermal_terms_by_ωB97M-V_kJ_per_mol": -41.6, "centre": "Si6", "centre's_charge": 2.04, "centre's_neighbours": [{"atoms": "Si6–O5", "group": "O(Si), which leaves", "length_ang": 1.617, "bond_order": 0.7, "charge": -1.02, "hydrogen_bonds_accepted": 0}, {"atoms": "Si6–O7", "group": "OH", "length_ang": 1.623, "bond_order": 0.79, "charge": -0.9, "hydrogen_bonds_accepted": 0, "angle_from_the_leaving_atom": 120}, {"atoms": "Si6–F8", "group": "F", "length_ang": 1.605, "bond_order": 0.63, "charge": -0.58, "hydrogen_bonds_accepted": 0, "angle_from_the_leaving_atom": 114}, {"atoms": "Si6–F9", "group": "F", "length_ang": 1.628, "bond_order": 0.59, "charge": -0.61, "hydrogen_bonds_accepted": 0, "angle_from_the_leaving_atom": 101}, {"atoms": "Si6–F10", "group": "F", "length_ang": 2.231, "bond_order": 0.2, "charge": -0.6, "hydrogen_bonds_accepted": 2, "angle_from_the_leaving_atom": 83}]}, {"point": "intermediate 1", "what": "an adduct", "molecules": "Si₂H₄O₅F₃⁻ + 2 H₃O⁺ + 2 H₂O", "free_energy_at_25_C_kJ_per_mol": {"ωB97M-V": 15.4, "PBE0-D3(BJ)": 16.2, "r²SCAN-D4": 11.2, "LC-ωPBE-D3(BJ)": 18.6, "ωB97M-V in C-PCM": 26.8}, "energy_without_thermal_terms_by_ωB97M-V_kJ_per_mol": -69.4, "centre": "Si6", "centre's_charge": 2.02, "centre's_neighbours": [{"atoms": "Si6–O5", "group": "O(Si), which leaves", "length_ang": 1.651, "bond_order": 0.67, "charge": -1.02, "hydrogen_bonds_accepted": 0}, {"atoms": "Si6–O7", "group": "OH", "length_ang": 1.687, "bond_order": 0.65, "charge": -0.84, "hydrogen_bonds_accepted": 1, "angle_from_the_leaving_atom": 121}, {"atoms": "Si6–F8", "group": "F", "length_ang": 1.691, "bond_order": 0.52, "charge": -0.64, "hydrogen_bonds_accepted": 0, "angle_from_the_leaving_atom": 94}, {"atoms": "Si6–F9", "group": "F", "length_ang": 1.63, "bond_order": 0.61, "charge": -0.59, "hydrogen_bonds_accepted": 0, "angle_from_the_leaving_atom": 118}, {"atoms": "Si6–F10", "group": "F", "length_ang": 1.726, "bond_order": 0.47, "charge": -0.6, "hydrogen_bonds_accepted": 1, "angle_from_the_leaving_atom": 90}]}, {"point": "saddle 2", "what": "Between the two ends of its descents, H19 moves from O14 to O5.", "unstable_mode_per_cm": "341i", "that_mode_mostly_changes": ["O14–H19", "O5–H19"], "free_energy_at_25_C_kJ_per_mol": {"ωB97M-V": 34.2, "PBE0-D3(BJ)": 38.5, "r²SCAN-D4": 31.7, "LC-ωPBE-D3(BJ)": 40.1, "ωB97M-V in C-PCM": 43.1}, "energy_without_thermal_terms_by_ωB97M-V_kJ_per_mol": -35.9, "centre": "Si6", "centre's_charge": 2.03, "centre's_neighbours": [{"atoms": "Si6–O5", "group": "OH(Si), which leaves", "length_ang": 1.903, "bond_order": 0.4, "charge": -0.91, "hydrogen_bonds_accepted": 0}, {"atoms": "Si6–O7", "group": "OH", "length_ang": 1.631, "bond_order": 0.77, "charge": -0.92, "hydrogen_bonds_accepted": 0, "angle_from_the_leaving_atom": 92}, {"atoms": "Si6–F8", "group": "F", "length_ang": 1.663, "bond_order": 0.56, "charge": -0.63, "hydrogen_bonds_accepted": 0, "angle_from_the_leaving_atom": 174}, {"atoms": "Si6–F9", "group": "F", "length_ang": 1.631, "bond_order": 0.59, "charge": -0.59, "hydrogen_bonds_accepted": 0, "angle_from_the_leaving_atom": 86}, {"atoms": "Si6–F10", "group": "F", "length_ang": 1.627, "bond_order": 0.6, "charge": -0.59, "hydrogen_bonds_accepted": 0, "angle_from_the_leaving_atom": 85}], "other_changing_bonds": [{"atoms": "O5–H19", "length_ang": 1.158, "bond_order": 0.46}, {"atoms": "O14–H19", "length_ang": 1.264, "bond_order": 0.36}]}, {"point": "intermediate 2", "what": "an adduct", "molecules": "Si₂H₅O₅F₃ + H₃O⁺ + 3 H₂O", "free_energy_at_25_C_kJ_per_mol": {"ωB97M-V": 32.3, "PBE0-D3(BJ)": 36.1, "r²SCAN-D4": 29.7, "LC-ωPBE-D3(BJ)": 38.1, "ωB97M-V in C-PCM": 37.9}, "energy_without_thermal_terms_by_ωB97M-V_kJ_per_mol": -41.4, "centre": "Si6", "centre's_charge": 2.04, "centre's_neighbours": [{"atoms": "Si6–O5", "group": "OH(Si), which leaves", "length_ang": 1.873, "bond_order": 0.41, "charge": -0.88, "hydrogen_bonds_accepted": 0}, {"atoms": "Si6–O7", "group": "OH", "length_ang": 1.642, "bond_order": 0.74, "charge": -0.89, "hydrogen_bonds_accepted": 0, "angle_from_the_leaving_atom": 86}, {"atoms": "Si6–F8", "group": "F", "length_ang": 1.618, "bond_order": 0.61, "charge": -0.59, "hydrogen_bonds_accepted": 0, "angle_from_the_leaving_atom": 87}, {"atoms": "Si6–F9", "group": "F", "length_ang": 1.661, "bond_order": 0.57, "charge": -0.62, "hydrogen_bonds_accepted": 0, "angle_from_the_leaving_atom": 178}, {"atoms": "Si6–F10", "group": "F", "length_ang": 1.638, "bond_order": 0.58, "charge": -0.57, "hydrogen_bonds_accepted": 1, "angle_from_the_leaving_atom": 87}]}, {"point": "saddle 3", "what": "Between the two ends of its descents, Si6–O5 breaks.", "unstable_mode_per_cm": "116i", "that_mode_mostly_changes": ["O5–Si6"], "free_energy_at_25_C_kJ_per_mol": {"ωB97M-V": 36.5, "PBE0-D3(BJ)": 44.2, "r²SCAN-D4": 38.7, "LC-ωPBE-D3(BJ)": 46.9, "ωB97M-V in C-PCM": 40.4}, "energy_without_thermal_terms_by_ωB97M-V_kJ_per_mol": -38.2, "centre": "Si6", "centre's_charge": 2.06, "centre's_neighbours": [{"atoms": "Si6–O5", "group": "OH(Si), which leaves", "length_ang": 2.181, "bond_order": 0.24, "charge": -0.88, "hydrogen_bonds_accepted": 0}, {"atoms": "Si6–O7", "group": "OH", "length_ang": 1.61, "bond_order": 0.81, "charge": -0.92, "hydrogen_bonds_accepted": 0, "angle_from_the_leaving_atom": 87}, {"atoms": "Si6–F8", "group": "F", "length_ang": 1.631, "bond_order": 0.59, "charge": -0.61, "hydrogen_bonds_accepted": 0, "angle_from_the_leaving_atom": 174}, {"atoms": "Si6–F9", "group": "F", "length_ang": 1.608, "bond_order": 0.62, "charge": -0.57, "hydrogen_bonds_accepted": 0, "angle_from_the_leaving_atom": 81}, {"atoms": "Si6–F10", "group": "F", "length_ang": 1.605, "bond_order": 0.63, "charge": -0.58, "hydrogen_bonds_accepted": 0, "angle_from_the_leaving_atom": 80}]}, {"point": "the products' complex", "molecules": "SiH₂O₂F₃⁻ + SiH₄O₄ + 2 H₃O⁺ + H₂O", "free_energy_at_25_C_kJ_per_mol": {"PBE0-D3(BJ)": 27.3, "r²SCAN-D4": 21.2, "LC-ωPBE-D3(BJ)": 29.4, "ωB97M-V in C-PCM": 36.8}, "energy_without_thermal_terms_by_ωB97M-V_kJ_per_mol": -58.5, "centre": "Si6", "centre's_charge": 2.03, "centre's_neighbours": [{"atoms": "Si6–O5", "group": "OH(Si), which leaves", "length_ang": 4.51, "bond_order": 0, "charge": -0.87, "hydrogen_bonds_accepted": 1}, {"atoms": "Si6–O7", "group": "OH", "length_ang": 1.68, "bond_order": 0.66, "charge": -0.85, "hydrogen_bonds_accepted": 1}, {"atoms": "Si6–F8", "group": "F", "length_ang": 1.694, "bond_order": 0.49, "charge": -0.62, "hydrogen_bonds_accepted": 1}, {"atoms": "Si6–F9", "group": "F", "length_ang": 1.692, "bond_order": 0.52, "charge": -0.65, "hydrogen_bonds_accepted": 0}, {"atoms": "Si6–F10", "group": "F", "length_ang": 1.632, "bond_order": 0.6, "charge": -0.6, "hydrogen_bonds_accepted": 0}, {"atoms": "Si6–O12", "group": "OH", "length_ang": 1.685, "bond_order": 0.65, "charge": -0.83, "hydrogen_bonds_accepted": 1}]}], "barrier": {"at_25_C_kJ_per_mol": {"ωB97M-V": 36.5, "ωB97M-V in C-PCM": 46.8}, "range_over_the_methods_kJ_per_mol": 10.4, "that_range_as_percent_of_ωB97M-V's_barrier": 28, "by_ωB97M-V_it_runs": "from the separate reactants to saddle 3", "its_parts_by_ωB97M-V_kJ_per_mol": {"energy_in_a_vacuum": -32.6, "the_continuum": -5.6, "zero_point_energy": 17.7, "thermal_enthalpy": -0.8, "minus_T_times_entropy": 57.9}, "the_same_rise_by_the_structures'_B3LYP-D4_kJ_per_mol": 43.9, "the_same_rise_in_repeats_kJ_per_mol": {"ωB97M-V/def2-QZVPPD": 37.2, "ωB97M-V by Psi4": 36.6}}, "rates": [{"celsius": 25, "barrier_by_ωB97M-V_kJ_per_mol": 36.5, "log10_of_the_rate_per_second_with_1_mol_per_L_of_etchant_with_its_parts_together": {"ωB97M-V": 6.4, "PBE0-D3(BJ)": 5.0, "r²SCAN-D4": 6.0, "LC-ωPBE-D3(BJ)": 4.6, "ωB97M-V in C-PCM": 4.6}}, {"celsius": 80, "barrier_by_ωB97M-V_kJ_per_mol": 47.5, "log10_of_the_rate_per_second_with_1_mol_per_L_of_etchant_with_its_parts_together": {"ωB97M-V": 5.8, "PBE0-D3(BJ)": 4.7, "r²SCAN-D4": 5.6, "LC-ωPBE-D3(BJ)": 4.3, "ωB97M-V in C-PCM": 4.3}}], "another_path": {"mechanism": "associative: the centre takes a new group, and the bond breaks afterwards", "points": ["the reactants' complex", "saddle 1", "intermediate 1", {"point": "saddle 4", "what": "Between the two ends of its descents, Si6–O5 breaks and H25 moves from O13 to O5.", "unstable_mode_per_cm": "472i", "that_mode_mostly_changes": ["O13–H25", "O5–H25"], "free_energy_at_25_C_kJ_per_mol": {"PBE0-D3(BJ)": 48.4, "r²SCAN-D4": 41.0, "LC-ωPBE-D3(BJ)": 51.3, "ωB97M-V in C-PCM": 57.5}, "energy_without_thermal_terms_by_ωB97M-V_kJ_per_mol": -27.5, "centre": "Si6", "centre's_charge": 2.03, "centre's_neighbours": [{"atoms": "Si6–O5", "group": "OH(Si), which leaves", "length_ang": 1.919, "bond_order": 0.39, "charge": -0.91, "hydrogen_bonds_accepted": 0}, {"atoms": "Si6–O7", "group": "OH", "length_ang": 1.629, "bond_order": 0.78, "charge": -0.91, "hydrogen_bonds_accepted": 0, "angle_from_the_leaving_atom": 93}, {"atoms": "Si6–F8", "group": "F", "length_ang": 1.622, "bond_order": 0.61, "charge": -0.59, "hydrogen_bonds_accepted": 0, "angle_from_the_leaving_atom": 85}, {"atoms": "Si6–F9", "group": "F", "length_ang": 1.658, "bond_order": 0.56, "charge": -0.63, "hydrogen_bonds_accepted": 0, "angle_from_the_leaving_atom": 173}, {"atoms": "Si6–F10", "group": "F", "length_ang": 1.641, "bond_order": 0.57, "charge": -0.57, "hydrogen_bonds_accepted": 1, "angle_from_the_leaving_atom": 84}], "other_changing_bonds": [{"atoms": "O5–H25", "length_ang": 1.171, "bond_order": 0.45}, {"atoms": "O13–H25", "length_ang": 1.256, "bond_order": 0.37}]}, "the products' complex"], "barrier_at_25_C_kJ_per_mol": {"PBE0-D3(BJ)": 48.4, "r²SCAN-D4": 41.0, "LC-ωPBE-D3(BJ)": 51.3, "ωB97M-V in C-PCM": 57.5}}, "other_minima": [{"point": "intermediate 3", "what": "an adduct", "molecules": "Si₂H₅O₅F₃ + H₃O⁺ + 3 H₂O", "free_energy_at_25_C_kJ_per_mol": {"ωB97M-V": 7.8, "PBE0-D3(BJ)": 12.3, "r²SCAN-D4": 9.4, "LC-ωPBE-D3(BJ)": 14.2, "ωB97M-V in C-PCM": 15.7}, "energy_without_thermal_terms_by_ωB97M-V_kJ_per_mol": -76.3, "centre": "Si6", "centre's_charge": 2.05, "centre's_neighbours": [{"atoms": "Si6–O5", "group": "O(Si), which leaves", "length_ang": 1.631, "bond_order": 0.69, "charge": -1.03, "hydrogen_bonds_accepted": 0}, {"atoms": "Si6–O7", "group": "OH₂", "length_ang": 1.888, "bond_order": 0.41, "charge": -0.7, "hydrogen_bonds_accepted": 0, "angle_from_the_leaving_atom": 90}, {"atoms": "Si6–F8", "group": "F", "length_ang": 1.662, "bond_order": 0.56, "charge": -0.62, "hydrogen_bonds_accepted": 0, "angle_from_the_leaving_atom": 97}, {"atoms": "Si6–F9", "group": "F", "length_ang": 1.62, "bond_order": 0.61, "charge": -0.59, "hydrogen_bonds_accepted": 0, "angle_from_the_leaving_atom": 118}, {"atoms": "Si6–F10", "group": "F", "length_ang": 1.622, "bond_order": 0.61, "charge": -0.59, "hydrogen_bonds_accepted": 0, "angle_from_the_leaving_atom": 119}]}], "ways_into_side_wells": [{"from": "intermediate 1", "to": "intermediate 3", "point": "saddle 5", "what": "Between the two ends of its descents, H18 moves from O11 to O7.", "unstable_mode_per_cm": "75i", "that_mode_mostly_changes": ["O11–H18", "O7–H18"], "free_energy_at_25_C_kJ_per_mol": {"ωB97M-V": 24.2, "PBE0-D3(BJ)": 24.0, "r²SCAN-D4": 20.2, "LC-ωPBE-D3(BJ)": 26.6, "ωB97M-V in C-PCM": 26.7}, "energy_without_thermal_terms_by_ωB97M-V_kJ_per_mol": -51.4, "centre": "Si6", "centre's_charge": 2.05, "centre's_neighbours": [{"atoms": "Si6–O5", "group": "O(Si), which leaves", "length_ang": 1.62, "bond_order": 0.68, "charge": -1.03, "hydrogen_bonds_accepted": 0}, {"atoms": "Si6–O7", "group": "OH₂", "length_ang": 1.789, "bond_order": 0.5, "charge": -0.72, "hydrogen_bonds_accepted": 0, "angle_from_the_leaving_atom": 103}, {"atoms": "Si6–F8", "group": "F", "length_ang": 1.651, "bond_order": 0.58, "charge": -0.61, "hydrogen_bonds_accepted": 0, "angle_from_the_leaving_atom": 106}, {"atoms": "Si6–F9", "group": "F", "length_ang": 1.677, "bond_order": 0.53, "charge": -0.59, "hydrogen_bonds_accepted": 1, "angle_from_the_leaving_atom": 103}, {"atoms": "Si6–F10", "group": "F", "length_ang": 1.648, "bond_order": 0.6, "charge": -0.6, "hydrogen_bonds_accepted": 0, "angle_from_the_leaving_atom": 106}], "other_changing_bonds": [{"atoms": "O7–H18", "length_ang": 1.084, "bond_order": 0.55}, {"atoms": "O11–H18", "length_ang": 1.378, "bond_order": 0.28}], "other_imaginary_modes_counted_as_real_per_cm": ["22i"]}], "net_reaction": {"about": "That bond's reaction with the neutral reagent, between separate molecules in the continuum with no explicit water, each at 1 mol/L but for water, which is pure. Against eight measured equilibria, ωB97M-V's net reactions are 28 kJ/mol (109%) too favourable for the four in which HF replaces a borate's OH, and 6 (47%) off on average for the rest. Against the NBS tables (Wagman et al., J. Phys. Chem. Ref. Data 11, Suppl. 2, 1982), ωB97M-V in SMD hydrates a lone HF 14 kJ/mol (43%) too weakly, and a water 4 kJ/mol (16%) too strongly, which by itself makes the side with HF too high.", "smiles": "F + O[Si](O)(O)O[Si](O)(F)F >> O[Si](F)(F)F + O[Si](O)(O)O", "free_energy_at_25_C_kJ_per_mol": {"ωB97M-V": -22.5, "PBE0-D3(BJ)": -21.0, "r²SCAN-D4": -25.7, "LC-ωPBE-D3(BJ)": -18.8, "CCSD(T)": -22.6, "ωB97M-V in C-PCM": -18.9}, "energy_without_thermal_terms_by_ωB97M-V_kJ_per_mol": -11.9}, "other_saddles_or_held_points": {"about": "These are the structures' own B3LYP-D4 energies, with no thermal terms, above the reactants' complex. None is on the paths above.", "list": [{"between": ["an adduct", "an adduct"], "is_a_saddle": true, "energy_kJ_per_mol": 30.9, "changing_bonds_ang": ["O–H 1.25", "O–H 1.17"]}, {"between": ["intermediate 1", "an adduct"], "is_a_saddle": true, "energy_kJ_per_mol": 36.9, "changing_bonds_ang": ["Si–O 2.93", "O–H 1.06", "O–H 1.43"]}, {"between": ["an adduct", "an adduct"], "is_a_saddle": true, "energy_kJ_per_mol": 37.6, "changing_bonds_ang": ["O–H 1.18", "O–H 1.40", "O–H 1.08", "O–H 1.24"]}, {"between": ["intermediate 3", "an adduct"], "is_a_saddle": true, "energy_kJ_per_mol": 37.8, "changing_bonds_ang": ["Si–O 2.91", "O–H 1.40", "O–H 1.08"]}, {"between": ["the products' complex", "an adduct"], "is_a_saddle": true, "energy_kJ_per_mol": 44.1, "changing_bonds_ang": ["O–Si 2.90", "O–H 1.42", "O–H 1.06"]}, {"between": ["the products' complex", "an adduct"], "is_a_saddle": true, "energy_kJ_per_mol": 47.3, "changing_bonds_ang": ["O–Si 2.97"]}]}, "starts_in_the_search": 9510, "series": ["Si–OSi(OH)₃, with OH or F on the centre, in which what changes is the number of F groups on the centre", "M(OH)F₂–OM(OH)₃, in which what changes is the element M", "Si(OH)F₂–OSi(OH)₃ with each etchant"], "structures_ang": {"the separate cluster": ["O -1.873 1.685 -0.777", "Si -0.954 0.345 -0.823", "O -0.607 0.201 -2.406", "O -1.655 -0.974 -0.166", "O 0.406 0.544 0.062", "Si 1.476 0.082 1.145", "O 1.828 -1.475 0.961", "F 0.938 0.383 2.619", "F 2.775 0.997 1.005", "H -2.226 1.993 0.071", "H -0.064 -0.541 -2.711", "H -2.493 -1.302 -0.526", "H 2.450 -1.937 1.546"], "the reactants' complex": ["O 1.413 -0.098 -1.250", "Si 1.779 0.831 0.034", "O 2.311 -0.026 1.324", "O 2.863 1.889 -0.545", "O 0.453 1.591 0.604", "Si -1.105 1.870 0.804", "O -2.078 0.644 0.421", "F -1.378 2.196 2.337", "F -1.498 3.186 -0.003", "F -2.122 -0.282 -2.025", "O 0.509 -1.232 3.019", "O -0.345 -2.119 -0.952", "O -1.336 -1.786 1.420", "O -0.361 0.916 -3.028", "H 0.866 -0.918 -1.118", "H 3.140 -0.526 1.259", "H 3.228 2.582 0.026", "H -2.158 0.319 -0.519", "H -1.321 0.282 -2.549", "H -0.566 -1.562 2.112", "H 1.201 -0.771 2.487", "H 0.216 -0.588 3.684", "H -1.061 -1.708 -1.482", "H -0.186 -2.999 -1.331", "H -0.900 -2.046 0.538", "H -1.779 -0.923 1.210", "H 0.430 0.600 -2.519", "H -0.213 0.677 -3.959"], "saddle 1": ["O 2.142 0.934 -0.169", "Si 1.315 0.580 -1.545", "O 1.282 -1.020 -1.888", "O 2.001 1.457 -2.728", "O -0.221 0.942 -1.228", "Si -1.459 1.952 -0.986", "O -2.980 1.384 -0.965", "F -1.092 3.228 -0.084", "F -1.526 2.713 -2.424", "F -1.458 1.023 1.042", "O -1.431 -1.489 1.213", "O 0.785 0.976 2.088", "O 0.690 -1.545 2.833", "O -0.834 -2.540 -0.998", "H 3.111 0.964 -0.159", "H 2.089 -1.488 -2.150", "H 1.765 1.294 -3.655", "H -3.243 0.905 -0.164", "H -1.503 -0.479 1.101", "H -0.655 -1.636 1.829", "H -1.195 -1.913 0.285", "H 0.542 -1.751 3.771", "H -0.169 1.072 1.700", "H 1.399 0.995 1.290", "H 0.832 0.037 2.459", "H 1.447 -2.090 2.558", "H -1.556 -2.466 -1.642", "H -0.079 -2.038 -1.385"], "intermediate 1": ["O -1.805 0.419 -3.008", "Si -0.589 0.282 -1.932", "O 0.712 -0.254 -2.775", "O -0.300 1.718 -1.175", "O -0.796 -0.785 -0.750", "Si -1.774 -1.273 0.487", "O -2.124 -0.232 1.767", "F -3.191 -0.802 -0.306", "F -2.281 -2.821 0.489", "F -0.393 -1.777 1.392", "O 2.766 -1.385 -1.349", "O 1.217 1.663 1.072", "O -0.397 1.130 2.983", "O 1.990 -0.831 0.975", "H -2.660 0.775 -2.719", "H 0.971 0.188 -3.598", "H -0.252 2.533 -1.699", "H -1.121 0.533 2.519", "H 1.099 -1.258 1.124", "H 0.070 0.584 3.643", "H 2.065 -1.037 -1.951", "H 2.799 -2.342 -1.506", "H 1.831 2.411 1.155", "H 0.690 1.801 0.242", "H 0.282 1.400 2.257", "H 1.813 0.164 0.994", "H 2.318 -1.087 0.009", "H -2.941 0.283 1.660"], "saddle 2": ["O 0.985 -0.665 2.324", "Si 1.240 -1.225 0.810", "O 1.866 -2.719 0.756", "O 2.177 -0.098 0.061", "O -0.147 -1.189 -0.072", "Si -1.902 -1.758 0.394", "O -2.366 -0.241 0.777", "F -3.386 -2.422 0.741", "F -1.165 -2.697 1.506", "F -1.988 -2.276 -1.146", "O 1.088 2.306 -0.211", "O -0.526 1.695 1.680", "O -0.271 2.215 -2.420", "O 0.039 -0.470 -2.376", "H 0.574 -1.239 2.989", "H 2.595 -2.976 1.341", "H 3.138 -0.092 0.197", "H -1.699 0.461 0.922", "H -0.067 -0.837 -1.172", "H 0.562 2.329 -1.082", "H 0.412 2.202 0.555", "H 1.603 1.443 -0.199", "H -0.021 1.071 2.242", "H -0.903 2.362 2.276", "H -1.184 2.539 -2.340", "H 0.111 2.687 -3.179", "H -0.635 -0.915 -2.917", "H -0.128 0.507 -2.458"], "intermediate 2": ["O 0.147 1.996 0.943", "Si -1.159 1.056 0.664", "O -1.271 -0.038 1.870", "O -2.551 1.885 0.599", "O -0.786 0.322 -0.784", "Si -1.500 -1.236 -1.540", "O -2.631 -1.160 -0.351", "F -1.601 -0.411 -2.928", "F -2.093 -2.628 -2.225", "F -0.031 -1.919 -1.299", "O 2.599 1.170 -0.015", "O 1.039 -1.374 2.618", "O 0.966 1.344 -2.176", "O 2.086 -1.314 0.343", "H 0.086 2.741 1.562", "H -1.958 -0.717 1.750", "H -2.705 2.536 -0.103", "H -3.285 -1.876 -0.332", "H 1.374 -1.523 -0.303", "H 1.882 1.615 0.492", "H 3.442 1.544 0.286", "H 1.769 1.327 -1.603", "H 0.166 -0.938 2.477", "H 0.842 -2.273 2.926", "H -0.011 0.777 -1.414", "H 1.173 0.806 -2.958", "H 2.353 -0.334 0.196", "H 1.656 -1.380 1.306"], "saddle 3": ["O 1.039 -0.659 2.315", "Si 1.307 -1.207 0.798", "O 1.942 -2.699 0.753", "O 2.240 -0.069 0.058", "O -0.087 -1.192 -0.056", "Si -2.078 -1.870 0.524", "O -2.434 -0.327 0.816", "F -3.524 -2.523 0.902", "F -1.208 -2.712 1.582", "F -2.035 -2.420 -0.984", "O 1.085 2.309 -0.205", "O -0.610 1.599 1.603", "O -0.129 2.350 -2.481", "O -0.067 -0.427 -2.482", "H 0.654 -1.249 2.982", "H 2.666 -2.950 1.348", "H 3.198 -0.044 0.212", "H -1.747 0.364 0.955", "H -0.079 -0.876 -1.038", "H 0.611 2.365 -1.109", "H 0.371 2.164 0.513", "H 1.624 1.461 -0.196", "H -0.082 1.027 2.198", "H -1.034 2.264 2.170", "H -1.002 2.778 -2.457", "H 0.357 2.789 -3.199", "H -0.824 -0.793 -2.966", "H -0.152 0.551 -2.555"], "the products' complex": ["O 1.468 -2.281 2.953", "Si 1.099 -1.221 1.777", "O 2.290 -1.426 0.692", "O 0.975 0.322 2.350", "O -0.349 -1.508 1.060", "Si 0.672 1.267 -2.345", "O 0.031 2.388 -1.270", "F 1.352 0.452 -1.025", "F -0.024 2.069 -3.662", "F 2.163 1.524 -2.957", "O -0.624 2.023 1.160", "O -0.133 -0.156 -2.753", "O -2.461 0.167 1.265", "O -0.513 -2.220 -1.401", "H 0.890 -2.365 3.726", "H 2.210 -0.853 -0.096", "H 1.661 0.680 2.937", "H -0.490 3.101 -1.671", "H -1.146 -0.936 1.220", "H 0.084 1.473 1.621", "H -0.335 2.167 0.179", "H -1.435 1.418 1.157", "H -0.708 -0.112 -3.532", "H 0.179 -2.877 -1.600", "H -3.006 0.160 2.070", "H -3.084 0.073 0.525", "H -0.439 -1.974 -0.409", "H -0.325 -1.355 -1.972"], "saddle 4": ["O 0.135 2.103 0.841", "Si -1.171 1.161 0.577", "O -1.463 0.077 1.775", "O -2.540 2.007 0.381", "O -0.735 0.220 -0.698", "Si -1.449 -1.382 -1.477", "O -2.190 -1.825 -0.096", "F -2.123 -0.388 -2.568", "F -1.957 -2.726 -2.303", "F 0.126 -1.768 -1.726", "O 2.580 1.111 0.006", "O 0.681 -1.654 2.348", "O 0.946 1.232 -2.125", "O 2.021 -1.385 0.242", "H 0.062 2.906 1.381", "H -2.026 0.307 2.532", "H -2.571 2.778 -0.207", "H -2.035 -1.323 0.727", "H 1.421 -1.556 -0.518", "H 1.884 1.600 0.500", "H 3.439 1.470 0.277", "H 1.761 1.235 -1.562", "H -0.129 -1.105 2.259", "H 0.369 -2.567 2.461", "H 0.064 0.690 -1.413", "H 1.145 0.699 -2.913", "H 2.302 -0.401 0.180", "H 1.455 -1.513 1.122"], "intermediate 3": ["O 1.341 1.161 -2.273", "Si 1.755 0.023 -1.200", "O 2.261 0.646 0.250", "O 2.951 -0.806 -1.930", "O 0.495 -0.882 -0.735", "Si -0.839 -1.725 -1.143", "O -1.641 -1.255 0.500", "F -0.299 -2.229 -2.632", "F -0.967 -3.249 -0.607", "F -2.095 -0.942 -1.807", "O 0.526 0.812 2.178", "O -1.584 1.382 0.811", "O -0.993 2.396 -1.633", "O -0.086 -1.693 2.658", "H 0.508 1.669 -2.098", "H 3.025 1.243 0.279", "H 3.440 -1.478 -1.433", "H -0.953 3.366 -1.668", "H -1.128 -1.541 1.305", "H 0.341 -0.145 2.451", "H 0.648 -2.322 2.550", "H -0.313 1.128 1.685", "H -1.397 1.815 -0.064", "H -2.311 1.875 1.222", "H -1.690 2.150 -2.265", "H -0.497 -1.911 3.511", "H -1.756 -0.265 0.610", "H 1.260 0.775 1.478"], "saddle 5": ["O 3.267 -1.414 0.228", "Si 2.012 -0.457 -0.172", "O 2.209 -0.073 -1.753", "O 1.953 0.951 0.666", "O 0.592 -1.140 0.134", "Si -0.658 -2.168 0.068", "O -1.459 -1.912 1.647", "F -0.113 -3.578 0.731", "F -1.909 -1.206 -0.500", "F -0.602 -2.873 -1.420", "O -2.179 0.328 2.371", "O 0.232 1.428 -2.950", "O -0.518 2.051 1.062", "O -1.552 1.369 -1.185", "H 3.276 -1.872 1.082", "H 2.543 -0.742 -2.372", "H 2.710 1.557 0.648", "H -1.806 -0.932 1.953", "H -1.105 -2.398 2.412", "H -1.586 0.999 1.945", "H -1.757 0.417 -1.022", "H 1.008 0.937 -2.588", "H 0.420 1.741 1.010", "H 0.546 2.330 -3.125", "H -0.491 2.991 1.300", "H -1.148 1.719 -0.310", "H -0.806 1.410 -1.928", "H -3.078 0.537 2.069"]}, "run_times": ["search by a learned potential (OrbMol-v2) plus a model of solvation (28 atoms): 781 s on 32 vCPUs (AMD EPYC).", "convergence of saddles, with the descents to their ends, by B3LYP-D4 in C-PCM water, in PySCF, 19 runs (28 atoms): 165 to 3,114 s each on 16 vCPUs (AMD EPYC, Intel Xeon).", "relaxation of the lowest candidates by B3LYP-D4 in C-PCM water, in PySCF, 6 runs (28 atoms): 299 to 1,107 s each on 16 vCPUs (AMD EPYC, Intel Xeon).", "vibrations by B3LYP-D4 in C-PCM water, in PySCF, 10 runs (28 atoms): 543 to 1,152 s each on 32 vCPUs (AMD EPYC, Intel Xeon).", "def2-TZVPD single points in PySCF, in four functionals in SMD water, and in ωB97M-V also in C-PCM and a vacuum, 15 runs (28 atoms): 599 to 937 s each on 8 vCPUs (AMD EPYC, Intel Xeon).", "search by a learned potential (OrbMol-v2) plus a model of solvation, 3 runs (13 to 15 atoms): 153 to 392 s each on 16 vCPUs (AMD EPYC, Intel Xeon).", "relaxation of the lowest candidates by B3LYP-D4 in C-PCM water, in PySCF, 9 runs (2 to 15 atoms): 12 to 459 s each on 4 vCPUs (AMD EPYC, Intel Xeon).", "vibrations by B3LYP-D4 in C-PCM water, in PySCF (13 atoms): 144 s on 16 vCPUs (AMD EPYC).", "vibrations by B3LYP-D4 in C-PCM water, in PySCF, 4 runs (2 to 15 atoms): 7 to 311 s each on 4 vCPUs (AMD EPYC).", "search by a learned potential (OrbMol-v2) plus a model of solvation, 3 runs (2 to 9 atoms): 11 to 208 s each on 4 vCPUs (AMD EPYC).", "ωB97M-V/def2-QZVPPD single point in SMD water, in PySCF, 10 runs (28 atoms): 281 to 791 s each on 16 vCPUs (AMD EPYC, Intel Xeon).", "def2-TZVPD single points in PySCF, in four functionals in SMD water, and in ωB97M-V also in C-PCM and a vacuum, 5 runs (2 to 15 atoms): 11 to 222 s each on 4 vCPUs (AMD EPYC, Intel Xeon).", "ωB97M-V/def2-QZVPPD single point in SMD water, in PySCF, 2 runs (13 to 15 atoms): 108 to 178 s each on 4 vCPUs (AMD EPYC)."]}